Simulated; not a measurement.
{"formula": "ZrTeO5", "space_group": "C2/c", "property": "dielectric response", "method": {"name": "r²SCAN perturbation theory, at 0 K", "program": "dft", "known_error": "In our tests against measurements, in r²SCAN, electronic permittivities under 5, in transition metals' compounds, were typically 10% off (4 crystals), and static ones under 20 were 4% off (85, mostly measured at room temperature)."}, "notes": ["The indices and the reflectance, at normal incidence, hold well below the gap and above the vibrations, and the polarisability is by Clausius and Mossotti's relation. A single permittivity is a mean over directions, and the single index and the reflectance follow from the mean electronic permittivity. The principal indices are listed lowest first, and the birefringence is their spread.", "Tensors have x along a and y in the plane of a and b, and a Born tensor is that of the atom at its site's listed position, with a row for each direction of the field. An element's sites are numbered in the structure's order.", "The listed frequencies are harmonic, at Γ and transverse, with each degenerate set given once. Stability away from Γ wasn't calculated.", "The values leave out spin–orbit coupling.", "The remaining notes are on the crystal's structure and ground state.", "The gap in r²SCAN is typically 20 to 30% too narrow, by our tests."], "values": {"static_permittivity": 16.6, "electronic_permittivity": 4.26, "ionic_permittivity": 12.3, "refractive_index": 2.06, "principal_refractive_indices": [1.99, 2.038, 2.16], "birefringence": 0.17, "reflectance_below_the_gap": 0.121, "electronic_polarisability_Å3_per_formula_unit": 11.0, "static_permittivity_tensor": [[17.5, 0, -1.0], [0, 14.1, 0], [-1.0, 0, 18.0]], "electronic_permittivity_tensor": [[4.53, 0, 0.28], [0, 4.15, 0], [0.28, 0, 4.09]], "born_charges_e": [{"site": "Zr", "mean": 5.65, "tensor": [[6.44, 0, 0.56], [0, 5.11, 0], [0.68, 0, 5.41]]}, {"site": "Te", "mean": 6.22, "tensor": [[6.55, -0.52, 0.43], [-0.12, 6.1, 0.39], [0.33, 0.5, 6.0]]}, {"site": "O1", "mean": -2.36, "tensor": [[-1.74, 0, 0.71], [0, -2.39, 0], [0.73, 0, -2.94]]}, {"site": "O2", "mean": -2.33, "tensor": [[-1.57, -0.3, 0.48], [-0.16, -3.07, 0.42], [0.47, 0.55, -2.36]]}, {"site": "O3", "mean": -2.42, "tensor": [[-4.06, -0.23, -1.33], [-0.02, -1.34, 0], [-1.34, -0.1, -1.88]]}], "infrared_active_frequencies_cm-1": [143, 170, 192, 249, 252, 253, 266, 287, 314, 330, 338, 354, 362, 384, 448, 491, 646, 686, 743, 787, 861], "permittivity_that_each_adds": [1.52, 0.11, 0.06, 2.18, 1.68, 0.12, 1.88, 1.29, 0.01, 0.0, 0.79, 0.47, 0.01, 0.06, 0.2, 0.47, 0.25, 0.26, 0.86, 0.07, 0.02], "other_optical_frequencies_cm-1": [95, 114, 158, 180, 221, 268, 286, 341, 353, 392, 394, 434, 493, 664, 682, 685, 877, 886], "highest_polar_longitudinal_frequency_cm-1": 967}, "structure": {"cell": {"a": 8.547, "b": 6.223, "c": 7.372, "beta": 115.44}, "sites": [["Zr", "4e", 0, 0.4632, 0.25], ["Te", "4a", 0, 0, 0], ["O", "4e", 0, 0.1014, 0.25], ["O", "8f", 0.012, 0.3028, 0.9667], ["O", "8f", 0.2407, 0.0226, 0.6251]], "relaxed_in": "r²SCAN", "starting_structure": "a guess, made by putting other elements into another crystal's structure, and relaxing or resizing it with learned potentials"}, "ground_state": {"method": "r²SCAN", "program": "dft", "energy_above_hull_meV_per_atom": 0, "magnetic_order": "none"}, "notes_on_the_results": {"notes": ["Of the 12.3 that the ions add to the mean permittivity, 2.18 comes from the vibration at 249 cm⁻¹ (kinetic energy 59% O and 35% Zr), 1.88 from that at 266 cm⁻¹ (67% O and 29% Zr) and 1.68 from that at 252 cm⁻¹ (77% O and 23% Te). The lowest vibration that adds 0.1 or more is at 143 cm⁻¹ (61% Zr, 26% Te and 12% O), and adds 1.52. The polar vibrations' mean frequency, weighted by what each adds and taken over inverse squares, is 247 cm⁻¹.", "The lowest optical vibration's kinetic energy is 100% O, and the highest one's 98% O.", "The structure's symmetry forbids piezoelectricity."]}, "run_times": {"this_property": ["r²SCAN DFPT Γ-point phonons, permittivity and Born charges with their ground state (14 atoms, 98 k-points, further k-points of its own for the field's response): 42 s on 16 vCPUs (AMD EPYC)."]}}